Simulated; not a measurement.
{"formula": "LaY5As6", "space_group": "C2/m", "property": "relaxed structure and formation energy", "method": {"name": "r²SCAN+rVV10", "program": "dft"}, "notes": ["A learned potential took the relaxation's first steps, and DFT finished it. No distortion of lower symmetry was looked for, except any that an order of spins or orbitals brings, so the crystal may be unstable against one.", "The hull is built from a list of measured and predicted phases of these elements, in the same method. Most of those were relaxed by a learned potential and then loosely by DFT, which in a few left the potential's cell as it was.", "In our tests the cohesive energies of 22 transition metals missed by 0.4 eV per atom on average, and a compound carries its elements' errors in proportion.", "The states at the Fermi level are averaged over about 0.1 eV.", "A label such as Y1 counts that element's sites, in the structure's order.", "Our list of phases has no other structure of this formula, so none was compared."], "structure": {"cell": {"a": 7.191, "b": 12.451, "c": 7.189, "beta": 109.49}, "sites": [["La", "2a", 0, 0, 0], ["Y", "2d", 0, 0.5, 0.5], ["Y", "4g", 0, 0.3329, 0], ["Y", "4h", 0, 0.1652, 0.5], ["As", "4i", 0.2562, 0, 0.7461], ["As", "8j", 0.2447, 0.3296, 0.7453]], "relaxed_in": "r²SCAN+rVV10", "before_relaxation": {"source": "a calculated one from the Alexandria database", "space_group": "C2/m", "cell": {"a": 7.223, "b": 12.506, "c": 7.22, "beta": 109.51}, "sites": [["La", "2a", 0, 0, 0], ["Y", "2d", 0, 0.5, 0.5], ["Y", "4g", 0, 0.3329, 0], ["Y", "4h", 0, 0.1652, 0.5], ["As", "4i", 0.2558, 0, 0.7466], ["As", "8j", 0.245, 0.3299, 0.7454]]}}, "values": {"formation_energy_eV_per_atom": -1.818, "energy_above_hull_meV_per_atom": 13, "cohesive_energy_eV_per_atom": 5.51, "band_gap_eV": 0.0, "states_at_fermi_level_per_eV_per_atom": 0.08, "unenhanced_sommerfeld_coefficient_mJ_per_K2_per_mol_of_atoms": 0.18, "density_g_per_cm3": 5.65, "volume_Å3_per_atom": 25.28, "magnetic_order": "none", "dimensions_of_bonding": 3, "is_polar": false, "nearest_neighbours_Å": {"Y–As": 2.88, "La–As": 2.99}, "neighbours": {"La": "6 As (2 at 2.99 and 4 at 3.00 Å) [LaAs₆ octahedron]", "Y1": "6 As (2 at 2.88 and 4 at 2.94 Å) [YAs₆ octahedron]", "Y2": "6 As at 2.93 Å [YAs₆ octahedron]", "Y3": "6 As (2 at 2.89, 2 at 2.93 and 2 at 2.94 Å) [YAs₆ octahedron]", "As1": "5 Y (1 at 2.88 and 4 at 2.93 Å) and 1 La at 2.99 Å", "As2": "5 Y (1 at 2.89, 2 at 2.93 and 2 at 2.94 Å) and 1 La at 3.00 Å"}, "lowest_mixture_of_other_formulas": [{"formula": "YAs", "space_group": "Fm-3m", "share_of_atoms": 0.833, "formation_energy_eV_per_atom": -1.831, "structure_is_from": "the Materials Project"}, {"formula": "LaAs", "space_group": "Fm-3m", "share_of_atoms": 0.167, "formation_energy_eV_per_atom": -1.834, "structure_is_from": "the Materials Project"}], "energy_above_that_mixture_meV_per_atom": 13}, "notes_on_the_results": {"notes": ["Through its 6 As, La shares edges with 12 Y, and corners with 6 Y. Through their 6 As, Y1 and Y3 each share edges with 2 La and 10 Y, and corners with 2 La and 4 Y (Y–As–Y 177 to 178°). Through its 6 As, Y2 shares edges with 3 La and 9 Y, and corners with 6 Y (Y–As–Y 177 to 178°).", "The formation energy is relative to double hcp La, hcp Y (ferromagnetic in r²SCAN+rVV10, unlike the real metal; the moments lower that metal by about 40 meV per Y atom) and grey As.", "The relaxed crystal is itself among the listed phases, one from Alexandria.", "No lower state came from starting with parallel spins.", "It has no gap, as the valence and conduction bands overlap, by at least 0.47 eV."], "on_the_method": {"known_error": "On compounds with a large volume per atom in our tests, it missed measured formation enthalpies by 0.06 eV per atom and volumes by 1.7% on average. Its competing phases and elements may have used any of our builds. Put on one zero, their energies agreed within 0.13 meV per atom in nine of ten, but about one magnetic run in fifty ended in another state."}}, "run_times": {"relaxation_and_ground_state": ["The learned potential PET-MAD, first guess at the structure, which DFT may not use (12 atoms): 11 s on 4 vCPUs (Intel Xeon).", "r²SCAN+rVV10 single point (12 atoms, 36 k-points, spin-polarised): 11 s on 4 vCPUs (AMD EPYC).", "r²SCAN+rVV10 single point, 4 runs (12 atoms): from 7 s (5×5×5 k-mesh, light settings) to 16 s (288 k-points) on 16 vCPUs (Intel Xeon), summing to 45 s.", "r²SCAN+rVV10 relaxation (12 atoms, 5×5×5 k-mesh, 4 steps): 11 s on 16 vCPUs (Intel Xeon).", "r²SCAN+rVV10 single point with band energies, 3 runs (12 atoms, 180 k-points): from 10 s (bands at 27 k-points) to 45 s (bands at 241 k-points) on 16 vCPUs (Intel Xeon), summing to 73 s.", "Together these used 36 vCPU-minutes."]}}